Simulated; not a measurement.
{"formula": "K6Na3GaSb4", "space_group": "P6_3/mmc", "property": "point defect", "of": {"defect": "Ga vacancy"}, "method": {"name": "r²SCAN+rVV10 supercell at one k-point, searched from several starting structures in PBEsol, corrected for its size, and set against HSE06's band edges", "program": "VASP 6.6.1, with our DFT code for the band edges and the permittivity, and pydefect 0.10.1 for the correction"}, "notes": ["Charges from +3 to −3 were calculated, in a supercell of 56 atoms whose images lie 10.1 Å apart. There, at one mean-value k-point, away from Γ, VASP relaxed 39 defect structures with PBEsol, and then, with r²SCAN+rVV10, the best at each charge that the defect held. A relaxation stops, often at its first step in the second functional, once it is predicted to gain under 4 meV more in the first or 8 meV in the second, and that gain is counted. One that runs out of steps may have up to 50 meV left. The size correction (after Kumagai and Oba) uses a static permittivity of 9.8 to 12.2 by axis.", "The remaining notes are on the crystal's structure and ground state.", "Without spin–orbit coupling, a narrow gap in r²SCAN+rVV10 of a compound of Sb, Te, Hg or Tl can be too wide as well as too narrow."], "caution": "Some of these results are doubtful; see the notes after them.", "values": {"host_band_gap_eV": 1.38, "stable_charges": [2, 1, -1], "further_charges_may_be_stable": true, "transition_levels": [{"charges": "+2/+1", "above_valence_band_eV": 0.14, "below_conduction_band_eV": 1.24}, {"charges": "+1/-1", "above_valence_band_eV": 1.02, "below_conduction_band_eV": 0.36}], "formation_energy_with_fermi_level_at_valence_band_top_eV": {"+3": 0.1, "+2": 0.05, "+1": 0.19, "0": 1.26, "-1": 2.23, "-2": 3.66, "-3": 5.41}, "formation_energy_with_fermi_level_in_mid_gap_eV": 0.88, "growth_for_these_energies": {"favours_the_defect": "most", "chemical_potentials_from_elements_at_0_K_eV": {"Ga": -0.81}, "in_equilibrium_with": ["solid K₂NaSb (structure by analogy)", "solid KNa₂Sb from the Materials Project", "solid K₅Sb₄ from the Materials Project"]}, "opposite_growth": {"chemical_potentials_from_elements_at_0_K_eV": {"Ga": -0.12}, "in_equilibrium_with": ["solid K₂NaGaSb₂ from Alexandria", "solid K₃Ga₁₃ from the Materials Project", "solid Na₃Sb from the Materials Project"], "adds_to_formation_energy_eV": 0.69}, "unpaired_electrons": {"+2": 1, "+1": 0, "-1": 0}, "capture_of_a_carrier": {"charge_before": -1, "captures": "hole", "zero_phonon_line_eV": 0.98, "relaxation_energy_eV": 0.45, "mean_phonon_energy_meV": 12, "huang_rhys_factor": 37.4, "classical_barrier_to_nonradiative_capture_eV": 0.15, "emission_peak_if_radiative_eV": 0.52, "emission_width_at_300_K_eV": 0.36}}, "structure": {"cell": {"a": 10.103, "c": 10.422}, "sites": [["K", "12k", 0.208, 0.416, 0.5384], ["Na", "6h", 0.1153, 0.2306, 0.25], ["Ga", "2c", "1/3", "2/3", 0.25], ["Sb", "2a", 0, 0, 0], ["Sb", "6h", 0.482, 0.964, 0.25]], "relaxed_in": "r²SCAN+rVV10", "starting_structure": "a calculated one from the Materials Project"}, "ground_state": {"method": "r²SCAN+rVV10", "program": "our DFT code", "energy_above_hull_meV_per_atom": 0, "magnetic_order": "none"}, "notes_on_the_results": {"notes": ["Aligned by the mean electrostatic potential, HSE06's valence-band top lies 0.16 eV below r²SCAN+rVV10's, and its conduction-band bottom 0.11 eV above r²SCAN+rVV10's, whose gap is 1.11 eV with the supercell's settings. These values leave out spin–orbit coupling, which narrows the ground state's gap by 0.07 eV. Unless it is said below, a deep level stays put while those edges move, so its depth changes by that edge's shift.", "The level (+1/−1) takes more than one electron at once, but there the charge 0 lies 0.05 eV higher, so near that a negative U isn't shown.", "At a charge of −1, its 3 nearest Sb (at first 2.60 Å away) move by up to 0.6 Å outwards and 0.8 Å inwards, and two Sb have formed a bond of 3.12 Å. At a charge of +1, one Sb atom nearby moves 2.1 Å, into the empty site, and then has 2 Sb at 2.90 Å. At a charge of +2, with one unpaired electron and 67% of the atoms' spin on three Sb, one Sb atom nearby moves 2.2 Å, into the empty site, and then has 2 Sb at 2.82 Å.", "At a charge of −3 it or the atoms near it can rearrange, but the best such structure that was found misses being stable by 0.42 eV where it comes nearest: its 3 nearest Sb (at first 2.60 Å away) move about 0.05 Å outwards.", "At a charge of −1 the defect can capture a hole from the valence-band top, which frees 0.98 eV. The atoms then move, by 14.8 amu^½ Å in mass-weighted distance, and give 0.45 eV to phonons, so the emission peaks at 0.52 eV. Of that relaxation, 0.07 eV is the correction for the cell's size, mostly for the ions' polarisation beyond it. The motion and its forces are only those within the cell. By the forces that set off that motion, the phonons' mean energy is 12 meV, and so the Huang–Rhys factor is 37. That makes the band 0.17 eV wide at half its height in the cold, and 0.36 eV at 300 K. The two states' parabolas cross 0.15 eV up, which is the classical barrier to capture without light. Any error in HSE06's gap passes into these energies. This capture is at the level (0/−1), 0.98 eV above the valence-band top and 0.40 eV below the conduction-band bottom. That isn't among the levels above, since the state at a charge of 0 misses being stable by 0.05 eV where it comes nearest. In that state, with one unpaired electron and 63% of the atoms' spin on two Sb and two K, one Sb atom nearby moves 1.8 Å towards the site, and then has 2 Sb at 3.00 to 3.08 Å, 2 Na at 3.56 to 3.62 Å and 4 K at 3.63 Å. Stiff modes rule the phonons' mean energy, so the Huang–Rhys factor is a lower bound. In our tests in GaN, this method's emission peaks were 0.15 to 0.9 eV too low.", "At a charge of −1 or above, the vacancy's holes can bond the anions around it in many ways. So further starting structures brought those anions together, or moved one towards the empty site. The most promising new structures, if any, were also relaxed in r²SCAN+rVV10, and count where it finds them clearly lower. A still lower one isn't ruled out. That near the valence-band top, and at so high a charge, (+2/+1) may not lie in the gap at all, given the error of the correction for the cell's size. Not every starting structure settled in the search for a distortion that traps an electron at a charge of +1, so a lower state at a charge of 0 may have been missed.", "These further numbers aren't settled. At a charge of 0 the search for a trapped electron found one that is bound by 0.50 eV, but its level reached the gap's other edge, where this method can't follow it. The distortion that traps the electron costs 0.39 eV, so that its light would peak at 0.49 eV.", "At a charge of +3, where it isn't stable, the last carriers may be the band's own, which only so small a cell holds near the defect. The level (+2/+1) lies inside r²SCAN's own valence band, and would leave the gap if it moved with that edge to HSE06's. Only the nearest neighbours are listed, so longer bonds may be left out."], "on_the_method": {"known_error": "This sort of defect wasn't checked systematically, but donors' levels deeper than 0.1 eV were 0.4 eV from measured ones on average, and anion vacancies' 0.6 eV; formation energies were 0.5 eV off for Schottky and Frenkel pairs, nearly all in halides, and a like calculation of neutral oxygen vacancies was 0.8 eV off."}}, "run_times": {"this_property": ["Our DFT code, r²SCAN single point (28 atoms, 3×3×3 k-mesh): 24 s on 4 vCPUs (AMD EPYC).", "Our DFT code, r²SCAN single point (28 atoms, 4×4×4 k-mesh): 7 s on 16 vCPUs (AMD EPYC).", "Our DFT code, r²SCAN single point with band energies, 3 runs (28 atoms, 3×3×3 k-mesh): from 12 s (bands at 6 k-points) to 18 s (bands at 18 k-points) on 16 vCPUs (AMD EPYC), summing to 45 s.", "Our DFT code, r²SCAN single point with band energies (28 atoms, 3×3×3 k-mesh, bands at 4 k-points): 36 s on 4 vCPUs (AMD EPYC).", "Our DFT code, HSE06 single point with band energies (28 atoms, 2×2×2 k-mesh, bands at 1 k-point): 2.2 min on 32 vCPUs (AMD EPYC).", "Our DFT code, r²SCAN DFPT Γ-point phonons, permittivity and Born charges with their ground state (28 atoms, 3×3×3 k-mesh, 4×4×4 k-mesh for the density and further k-points of its own for the field's response): 5.2 min on 16 vCPUs (AMD EPYC).", "pydefect, finite-size charge corrections, 50 runs: 2 to 5 s each on 4 vCPUs, summing to 2.4 min.", "Its runs, timed or not, include those on the perfect crystal, and any on an element, but not those behind its hull of competing phases."]}}